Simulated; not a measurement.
{"formula": "CaZn5", "space_group": "P6/mmm", "property": "surface energy and work function", "of": {"face": "(1 0 -1 0)", "terminations": ["Zn, with 2 Zn at 0.77 Å beneath it as cut", "CaZn, with Zn at 1.54 Å beneath it as cut"]}, "method": {"name": "r²SCAN on a slab", "program": "dft", "known_error": "In our r²SCAN tests, work functions were 0.2 eV too low on average and up to 0.7 (37 faces of 16 crystals), and five elements' mean surface energies within 21% of measurement; compounds' are untested."}, "notes": ["The surface stress is rough: in our test on one face of a metal, it went from 0.8 to 1.9 N/m with the mesh and the thickness.", "The cut breaks 31.6 Ca–Zn (3.07 to 3.38 Å) and 22.6 Zn–Zn (2.59 to 3.07 Å) bonds per nm², for the two new faces together.", "The slab's two sides differ, so its energy and stress are their means, and any pair of numbers is in the order of the terminations.", "The slab is bare and stoichiometric. A learned potential (PET-OMat) chose its cut and starting positions, from which r²SCAN relaxed it, with its middle held. A reconstruction may have been missed, and no other thickness was tried."], "structure": {"cell": {"a": 5.317, "c": 4.169}, "sites": [["Ca", "1a", 0, 0, 0], ["Zn", "2c", "1/3", "2/3", 0], ["Zn", "3g", 0.5, 0, 0.5]], "relaxed_in": "r²SCAN", "starting_structure": "a calculated one from the Materials Project", "slab": {"atoms": 18, "thickness_A": 13.8, "surface_cell": {"a": 4.17, "b": 5.32, "gamma": 90.0}}}, "values": {"mean_surface_energy_J_per_m2": 1.04, "work_function_eV": [4.18, 3.14], "mean_tensile_surface_stress_averaged_over_directions_N_per_m": 0.7, "outer_atoms_move_out_from_slab_middle_A": [{"Zn": -0.16}, {"Zn": -0.03, "Ca": 0.05}]}, "ground_state": {"method": "r²SCAN", "program": "dft", "energy_above_hull_meV_per_atom": 0, "magnetic_order": "none"}, "notes_on_the_results": {"notes": ["Another cut of this face gives 1.12 J/m², as the mean of its two sides.", "Another cut of this face gives 1.17 J/m²."]}, "run_times": {"this_property": ["The learned potential PET-OMat, first guess at the structure, which DFT may not use (6 atoms): 11 s on 4 vCPUs (AMD EPYC).", "The learned potential PET-OMat, screening and relaxations of candidate slabs, 4 runs (at most 112 atoms): from 30 s (1 face) to 2.6 min (12 faces) on 16 vCPUs, summing to 5.0 min.", "r²SCAN relaxation in a fixed cell, 7 runs (cell with vacuum): from 18 s (24 atoms, 49 k-points, 4 steps) to 2.5 min (60 atoms, 24 k-points, 4 steps) on 16 vCPUs (AMD EPYC), summing to 7.1 min.", "r²SCAN single point, 9 runs: from 15 s (24 atoms, 121 k-points, cell with vacuum) to 3.3 min (60 atoms, 48 k-points, cell with vacuum) on 16 vCPUs (AMD EPYC), summing to 10 min.", "r²SCAN single point, 3 runs (6 atoms): from 16 s (1,936 k-points) to 53 s (2,541 k-points) on 4 vCPUs (AMD EPYC), summing to 1.8 min.", "Together these used 6.1 vCPU-hours.", "These runs were for 7 cuts of its faces together."]}}